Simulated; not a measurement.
{"property": "adsorption energy beyond DFT", "adsorbate": "AlMe2Cl", "adsorbate_name": "chlorodimethylaluminium", "adsorbate_formula": "C2H6AlCl", "surface": "a free monolayer of MoS₂", "series": ["Adsorption of the methylaluminium chlorides on a free monolayer of MoS₂, changing the number of Cl", "Adsorption of compounds of Al on a free monolayer of MoS₂, changing the ligands", "Adsorption of AlMe2Cl on layered materials, changing the material"], "definition": "The energy of the slab with one adsorbate, less those of the relaxed clean slab and the free adsorbate, so that a negative one means binding. It has no zero-point, thermal or spin–orbit term.", "slab": "The sheet has the bulk crystal's lattice, and one atom is held so that it can't drift. Its cell has 32 S and 16 Mo, and one adsorbate on one side, which is 0.72 per nm².", "structures": "A value beyond DFT is from single points on r²SCAN+rVV10's lattice and structures, and not at its own minimum. The structure with the adsorbate is the lowest found in which it stays whole, from poses that learned potentials proposed. Its Al is near enough to the surface's S for a long or partial bond.", "methods": {"RPA": "Exact exchange and the RPA's correlation on PBEsol's orbitals, with PAW, cutoffs of 570 eV for the orbitals and 200 eV for the response, and the DFT code's own corrections for that cutoff and for the mesh. It takes the whole slab, without spin, in a cell 18 Å high, with the k-point (0.5, 0.5), and the free adsorbate in a box. rSE adds renormalised single excitations.", "the functionals": "Plane-wave PAW DFT, with a dipole correction and Gaussian smearing of 0.01 eV, extrapolated to none. r²SCAN+rVV10 relaxed the slabs at a cutoff of 570 eV with a shifted 2×2 mesh. rev-vdW-DF2, RPBE-D3, HSE06-D3 and ωB97M-V are self-consistent single points on those structures, at 510 eV (570 for ωB97M-V). D3 is the dftd3 library's, with zero damping for RPBE and Becke–Johnson damping for HSE06. The free adsorbate is in a box, at Γ, relaxed from a conformer that the learned potential OrbMol chose. The DFT code's cutoffs are the middle of a smooth edge, and its single points have its search for lower electronic states. The slab's runs have no spin, and that with the adsorbate was tested for a magnetic state."}, "known_errors": {"beyond DFT": "This sort of face and adsorbate is unchecked against measurements. In 76 adsorptions on covalent faces, mostly weak ones (with a median of 0.4 eV), correcting a cluster to CCSD(T) moved RPA+rSE by 0.03 eV (6%) on average, and the RPA alone lay 0.09 eV (17%) from the result. In tests of convergence alone, a finer mesh or a higher response cutoff moved the RPA by 0.01 eV (1%) on average.", "the functionals": "Against 9 measured energies of hydrocarbons, N₂ and CO on graphite or graphene, r²SCAN+rVV10 passed our check. It missed them by 0.01 eV on average (3% of their mean), and changes between like cases by 0.02 eV (7%). The other methods' errors in the energies were 6% in rev-vdW-DF2 and 6% in RPBE-D3. None of those adsorbates had Al or Cl, so this case counts as unchecked. In 76 adsorptions of molecules on silicon and, less often, its oxide and nitride, mostly weak ones, the mean differences from our values corrected to CCSD(T) were 8% (0.05 eV) for r²SCAN+rVV10, 10% for rev-vdW-DF2, 12% for ωB97M-V, 15% for RPBE-D3 and 17% for HSE06-D3. In 70 random cases, two searches that were at least as thorough as this one differed by over 0.05 eV in five (by up to 1.2 eV, or about 50%), and in a sixth only one of them found a minimum with the molecule whole. So a lower structure is missed in a few per cent or more. In 25 cases, 1.3 to 2 times the area moved the energy by 0.02 eV on average (1%), and 0.19 at most. In 27 cases on nine crystalline faces, a slab half as thick again moved it by 0.01 eV on average (1%) and 0.08 at most, but on rutile TiO₂(110) the thickness moved it by up to 0.3 eV (12%)."}, "notes": ["The energies count from a single molecule, but its vapour can be largely dimers or larger clusters, from which it would bind less strongly."], "adsorption_energy_eV": {"RPA+rSE": -0.59, "RPA": -0.43, "r²SCAN+rVV10": -0.57, "rev-vdW-DF2": -0.54, "RPBE-D3": -0.62, "HSE06-D3": -0.84, "ωB97M-V": -0.64}, "agreement": "All the methods agree on the sign.", "parts_of_RPA+rSE_eV": {"without_correlation": 0.69, "RPA_correlation": -1.12, "single_excitations": -0.16}, "structure": {"about": "In Å, from the slab's nearest atom, with z along the outward normal.", "cell_ang": [[12.693, 0.0, 0.0], [-6.346, 10.992, 0.0], [0.0, 0.0, 24.0]], "adsorbate": ["Al 0.13 -0.03 2.73", "C 0.46 1.85 3.10", "H 0.28 1.99 4.17", "H -0.19 2.54 2.57", "H 1.50 2.15 2.91", "C 1.46 -1.41 3.09", "H 2.42 -1.27 2.58", "H 1.11 -2.42 2.88", "H 1.67 -1.35 4.16", "Cl -1.89 -0.68 2.99"], "nearest_atoms_of_the_slab": ["S 0.00 0.00 0.00", "S -1.60 2.76 -0.02", "S 1.59 -2.76 -0.03", "S 3.18 0.01 -0.02", "S 1.59 2.76 -0.03", "S -3.21 0.01 -0.02", "S -1.60 -2.76 -0.02", "S 4.75 -2.75 -0.02", "S -0.01 5.50 -0.02", "Mo 3.16 -1.83 -1.58"]}, "run_times": ["the RPA on PBEsol's orbitals, in the DFT code (58 atoms): 52 s on one H100.", "the RPA on PBEsol's orbitals, in the DFT code (48 atoms): 45 s on one H200.", "the RPA on PBEsol's orbitals, for the free adsorbate, in the DFT code (10 atoms): 28 s on one H100."]}